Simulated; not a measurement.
{"formula": "RbPuAu2Sb2", "space_group": "P-3m1", "property": "Mössbauer parameters", "of": {"nucleus": "197Au"}, "method": {"name": "r²SCAN+rVV10", "program": "dft", "known_error": "Those of linear gold(I) were 11 to 38% too small, and those of square-planar gold(III) up to 1.9 mm/s off, most of all where the measured one is near zero. These runs use the DFT code's usual PAW data, as the ground state did."}, "notes": ["The hyperfine field rests on the calculated magnetic order, leaves out its orbital and dipolar parts, which can be as large, and isn't given as a value. It has hardly been tested at this nucleus, and may be several times off.", "Spin–orbit coupling is left out, which can move the gradients at and beside Pu, Au and Sb. In our tests it moved some heavy elements' by next to nothing, and Bi's in Bi₂Se₃ by over half.", "The gradients are those of the magnetic state, whose order, uneven filling of the orbitals or slight distortion can give a site a gradient or an asymmetry that the structure's symmetry forbids.", "The line was fitted to shifts from −1.47 to +2.45 mm/s, so one outside that range may be further off.", "The remaining notes are on the crystal's structure and ground state.", "A partly filled 5f shell has several states in r²SCAN, and a calculation can end in one that is up to 0.1 eV per atom above the lowest, with another gap and another ranking of the magnetic orders. In our tests, r²SCAN's volumes for metals with moments on plutonium ran from 6% too small to 10% too large.", "The ground state's moments on plutonium are the spins alone, without the orbital moments that spin–orbit coupling brings. The real moments on plutonium, and their order, may be quite different, and in many such metals they vanish.", "DFT can miss strong correlation in the 5f bands of plutonium, so the real states at the Fermi level may be quite different.", "r²SCAN+rVV10 can give a metal moments that are too large, or that the real one lacks, and can choose the wrong order."], "caution": "The crystal's structure or ground state is in some doubt; see the notes after the results.", "values": {"sites": {"Au": {"isomer_shift_mm_per_s": null, "quadrupole_splitting_mm_per_s": 3.95, "Vzz_1e21_V_per_m2": 37.2, "asymmetry": 0.02, "Vzz_axis": "along c", "contact_hyperfine_field_T": null}}}, "structure": {"cell": {"a": 4.641, "c": 9.399}, "sites": [["Rb", "1a", 0, 0, 0], ["Pu", "1b", 0, 0, 0.5], ["Au", "2d", "1/3", "2/3", 0.3152], ["Sb", "2d", "1/3", "2/3", 0.7243]], "relaxed_in": "r²SCAN+rVV10", "starting_structure": "a calculated one from the Alexandria database"}, "ground_state": {"method": "r²SCAN+rVV10", "program": "dft", "energy_above_hull_meV_per_atom": 0, "magnetic_order": "antiferromagnetic"}, "notes_on_the_results": {"notes": ["The parameters are for atoms at rest. Velocities are for the γ ray of 77.3 keV. The splitting has the sign of eQVzz, for the ground level's tabulated quadrupole moment Q of +547 mb (Stone, IAEA, INDC(NDS)-0833, 2021).", "At Au the isomer shift comes out as +3.54 mm/s.", "At Au the calculation gives a contact hyperfine field of size 15.4 T.", "The isomer shift is against a source in Pt, from the density at the nucleus by a straight line that is fitted to the measured shifts of 12 sites. It misses those by nearly a fifth of their range, so the shift isn't given as a value.", "The remaining notes are on the crystal's structure and ground state.", "The ground state's bands, in r²SCAN+rVV10, touch or overlap only slightly, and that functional can close a real gap."]}, "run_times": {"this_property": ["r²SCAN+rVV10 single point with electric field gradients, with its SCF unconverged, 3 runs (12 atoms, 588 k-points, spin-polarised): 5.4 to 13 min each on 16 vCPUs (Intel Xeon), summing to 27 min.", "r²SCAN+rVV10 search for the lowest filling of the orbitals with electric field gradients (12 atoms, 588 k-points, spin-polarised): 13 min on 16 vCPUs (Intel Xeon).", "r²SCAN+rVV10 single point with electric field gradients on a coarser k-mesh as a check, 3 runs (12 atoms, 288 k-points, spin-polarised): 81 s to 2.9 min each on 16 vCPUs (Intel Xeon), summing to 6.2 min.", "r²SCAN+rVV10 search for the lowest filling of the orbitals with electric field gradients on a coarser k-mesh as a check (12 atoms, 288 k-points, spin-polarised): 7.1 min on 16 vCPUs (Intel Xeon).", "Together these used 14 vCPU-hours."]}}